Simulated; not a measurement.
{"formula": "HfPt9In2", "space_group": "P4/mmm", "property": "electric field gradients and quadrupole couplings", "method": {"name": "r²SCAN", "program": "dft", "known_error": "These runs use's own PAW data, which differ from the ground state's."}, "notes": ["The gradients are for atoms at rest. Vzz is the tensor's principal value of largest size. A coupling is the size of eQVzz/h, for the isotope's tabulated quadrupole moment Q (Stone, IAEA, INDC(NDS)-0833, 2021). A site's number counts its element's sites in the structure's order.", "Spin–orbit coupling is left out, which can move the gradients at and beside Hf, Pt and In. In our tests it moved some heavy elements' by next to nothing, and Bi's in Bi₂Se₃ by over half."], "caution": "Some of these results are doubtful; see the notes after them.", "structure": {"cell": {"a": 4.015, "c": 12.01}, "sites": [["Hf", "1a", 0, 0, 0], ["Pt", "1c", 0.5, 0.5, 0], ["Pt", "2e", 0, 0.5, 0.5], ["Pt", "2h", 0.5, 0.5, 0.3323], ["Pt", "4i", 0, 0.5, 0.1631], ["In", "2g", 0, 0, 0.3349]], "relaxed_in": "r²SCAN", "starting_structure": "a calculated one from the Alexandria database"}, "values": {"sites": {"Hf": {"Vzz_1e21_V_per_m2": -2.24, "asymmetry": 0.0, "isotope": "177Hf", "quadrupole_coupling_size_MHz": 182, "highest_NQR_line_MHz": 39.0}, "Pt1": {"Vzz_1e21_V_per_m2": -10.3, "asymmetry": 0.0, "Vzz_axis": "along c"}, "Pt2": {"Vzz_1e21_V_per_m2": -11.8, "asymmetry": 0.07, "Vzz_axis": "at right angles to c"}, "Pt3": {"Vzz_1e21_V_per_m2": -8.74, "asymmetry": 0.0, "Vzz_axis": "along c"}, "Pt4": {"Vzz_1e21_V_per_m2": -8.99, "asymmetry": 0.04, "Vzz_axis": "at right angles to c"}, "In": {"Vzz_1e21_V_per_m2": 0.9, "asymmetry": 0.0, "isotope": "115In", "quadrupole_coupling_size_MHz": 16.7, "highest_NQR_line_MHz": 2.78}}}, "ground_state": {"method": "r²SCAN", "program": "dft", "energy_above_hull_meV_per_atom": 0, "magnetic_order": "none"}, "notes_on_the_results": {"notes": ["By Löwdin's projections in the DFT code, Pt1's d orbitals hold 8.95 electrons, and dxy + dx²−y² − (dxz + dyz)/2 − dz² is 0.00, with z along the axis of Vzz; Pt2's d orbitals hold 9.03 electrons, and dxy + dx²−y² − (dxz + dyz)/2 − dz² is +0.05, with z along the axis of Vzz; Pt4's d orbitals hold 8.99 electrons, and dxy + dx²−y² − (dxz + dyz)/2 − dz² is +0.03, with z along the axis of Vzz. These counts move charge from anions to cations, so they compare only between sites with like neighbours, and to about 0.03 electron. A positive imbalance makes Vzz more positive, but uneven p orbitals, which aren't counted, often outweigh it.", "The gradient at Pt1, Pt2, Pt3 and Pt4 is what is left of large parts that cancel.", "At Hf and In, a coarser mesh of k-points may change the gradient by up to a quarter, or by 0.04 × 10²¹ V/m² where it is small.", "We haven't compared a gradient at Pt1, Pt2, Pt3 and Pt4 with measurement, so the known error doesn't cover it."]}, "run_times": {"this_property": ["r²SCAN single point with electric field gradients (12 atoms, 968 k-points): 58 s on 4 vCPUs (Intel Xeon).", "r²SCAN single point with electric field gradients on a coarser k-mesh as a check (12 atoms, 432 k-points): 35 s on 4 vCPUs (Intel Xeon).", "r²SCAN single point (12 atoms, 432 k-points): 40 s on 4 vCPUs (AMD EPYC).", "Together these used 8.9 vCPU-minutes."]}}